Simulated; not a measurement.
{"formula": "Co13Ni2", "space_group": "P-1", "property": "magnetic ground state among collinear orders", "method": {"name": "r²SCAN", "program": "dft", "known_error": "On metals of V to Ni other than oxides and halides in our tests, it told rightly whether a magnet has a net moment or is an antiferromagnet in 82 of 96, made strong magnets' net moments 14% too large on average, and gave moments to 13 of 22 that have no magnetic order. Its competing phases and elements may have used any of our builds. Put on one zero, their energies agreed within 0.13 meV per atom in nine of ten, but about one magnetic run in fifty ended in another state."}, "notes": ["The moments are spins alone, and a site's is that within a sphere whose radius is about 0.4 of its atom's shortest bond.", "A label such as Co1 counts that element's sites, in the structure's order.", "Moments that are too large can reverse the polarisation's sign, as they do in iron.", "r²SCAN puts the magnetic metals Cr, Fe and Co too low in energy beside many of their compounds, so one that has been made can seem unstable, most of all where that element is among its competing phases.", "In our tests r²SCAN made most magnetic metals' net moments too large, a few by over half. A weak moment can be several times too large, and even a large one may not be real."], "caution": "Some of these results are doubtful; see the notes after them.", "structure": {"cell": {"a": 4.642, "b": 6.092, "c": 6.256, "alpha": 72.1, "beta": 82.29, "gamma": 78.19}, "sites": [["Co", "1a", 0, 0, 0], ["Co", "2i", 0.1431, 0.4017, 0.6635], ["Co", "2i", 0.0674, 0.2045, 0.331], ["Co", "2i", 0.1985, 0.6027, 1.0032], ["Co", "2i", 0.3247, -0.0006, 0.6638], ["Co", "2i", 0.466, 0.398, 0.3293], ["Co", "2i", 0.3974, 0.1971, 1.0049], ["Ni", "2i", 0.2682, 0.8, 0.3334]], "relaxed_in": "r²SCAN", "starting_structure": "a calculated one from the Alexandria database"}, "values": {"magnetic_order": "ferromagnetic", "kind_of_order_is_decided_in_this_method": true, "net_moment_μB_per_formula_unit": 26.53, "magnetisation_T": 1.88, "site_moments_μB": {"Co1": 2.04, "Co2": 2.06, "Co3": 2.05, "Co4": 2.06, "Co5": 2.06, "Co6": 2.04, "Co7": 2.05, "Ni": 0.74}, "spin_polarisation_at_fermi_level_percent": -70, "list_of_orders": [{"order": "parallel spins", "energy_meV_per_magnetic_atom": 0}, {"order": "spins opposed in none of the Co3–Co6 pairs at 2.38 Å, none of the Co3–Co7 pairs at 2.39 Å, none of the Co4–Co6 pairs at 2.39 Å, none of the Co2–Co6 pairs at 2.40 Å and all of the Co1–Co4 pairs at 2.40 Å", "energy_meV_per_magnetic_atom": 68}, {"order": "spins opposed in none of the Co3–Co6 pairs at 2.38 Å, all of the Co3–Co7 pairs at 2.39 Å, none of the Co4–Co6 pairs at 2.39 Å, none of the Co2–Co6 pairs at 2.40 Å and none of the Co1–Co4 pairs at 2.40 Å", "energy_meV_per_magnetic_atom": 132}, {"order": "spins opposed in all of the Co3–Co6 pairs at 2.38 Å, all of the Co3–Co7 pairs at 2.39 Å, none of the Co4–Co6 pairs at 2.39 Å, none of the Co2–Co6 pairs at 2.40 Å and none of the Co1–Co4 pairs at 2.40 Å (0.6 μB on Ni)", "energy_meV_per_magnetic_atom": 138}]}, "ground_state": {"method": "r²SCAN", "program": "dft", "energy_above_hull_meV_per_atom": 22}, "notes_on_the_results": {"notes": ["By their coarse meshes of k-points, the list's energies can be several meV off.", "The polarisation is averaged over about 0.1 eV, and is negative since it favours the minority spin.", "The crystal's relaxation moved far from the starting structure.", "This is the lowest state found from 47 collinear starts. The list's distances and energies, per Co or Ni atom, are from rougher runs with fewer k-points, on the structure relaxed from parallel spins. The list leaves out further states, from +136 up."]}}